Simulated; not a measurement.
{"formula": "LaRuF6", "space_group": "Fm-3m", "property": "altermagnetism and spin splitting", "method": {"name": "r²SCAN", "program": "dft", "known_error": "Its classing of a given order agreed with a second analysis for all 137 antiferromagnets in our tests, so it is as sure as the calculated order and structure."}, "notes": ["The remaining notes are on the crystal's structure and ground state.", "r²SCAN can choose the wrong magnetic order, or give one to a crystal that really has none."], "caution": "The crystal's structure or ground state is in some doubt; see the notes after the results.", "structure": {"cell": {"a": 8.636}, "sites": [["La", "4a", 0, 0, 0], ["Ru", "4b", 0.5, 0.5, 0.5], ["F", "24e", 0.2693, 0, 0]], "relaxed_in": "r²SCAN", "starting_structure": "a calculated one from the Alexandria database"}, "values": {"is_altermagnet": false, "largest_spin_moment_within_a_sphere_μB": 0.64}, "ground_state": {"method": "r²SCAN", "program": "dft", "energy_above_hull_meV_per_atom": 116, "magnetic_order": "antiferromagnetic"}, "notes_on_the_results": {"notes": ["In the calculated order, spins are opposed in 2/3 of the Ru–Ru pairs at 6.11 Å and in none at 8.64 Å. The real crystal's pattern can be another.", "It isn't an altermagnet, since a translation takes one spin's atoms to the other's, which makes the two spins' bands the same at every k-point. None of the orders that were searched is one.", "The remaining notes are on the crystal's structure and ground state.", "A distortion to a lower symmetry shifts atoms by up to 0.03 Å, which is averaged out in the structure that is given.", "Without a U, the gap in r²SCAN of a compound with moments on an open d shell can be several times too narrow.", "The ground state leaves out spin–orbit coupling, which is strong on Ru, and can change or remove the moments, and with them the order and any gap."]}}